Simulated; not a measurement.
{"formula": "PdAg2Zn6", "space_group": "P-62m", "property": "Bader charges", "method": {"name": "r²SCAN, with Bader's analysis of the density", "program": "our DFT code", "known_error": "In our tests on over 100 crystals, our DFT code's and VASP's mean charges of an element differed by 0.01 e in the median, and by about 0.3 e at most, in perchlorates, where our DFT code's match a calculation with all the electrons."}, "notes": ["A Bader charge is not an oxidation state: in a salt it's usually smaller, and in an alloy it also counts how the atoms share the space.", "Our own script averages the atoms' charges, and gives any maximum of the density on a bond between two like atoms of a non-metal or metalloid to those atoms.", "Electrons between the atoms, as in an electride, count as an atom's unless the density has a maximum there."], "structure": {"cell": {"a": 7.47, "c": 2.792}, "sites": [["Pd", "1a", 0, 0, 0], ["Ag", "2d", "1/3", "2/3", 0.5], ["Zn", "3f", 0.3577, 0, 0], ["Zn", "3g", 0.7042, 0, 0.5]], "relaxed_in": "r²SCAN", "starting_structure": "a calculated one from the Alexandria database"}, "values": {"mean_charges_e": {"Pd": -0.65, "Ag": -0.38, "Zn": 0.24}, "mean_basin_volumes_Å3": {"Pd": 17.4, "Ag": 17.9, "Zn": 13.6}}, "ground_state": {"method": "r²SCAN", "program": "our DFT code", "energy_above_hull_meV_per_atom": 86, "magnetic_order": "none"}, "run_times": {"this_property": ["Our DFT code, r²SCAN single point with Bader charges (9 atoms, 882 k-points): 38 s on 4 vCPUs (AMD EPYC)."]}}